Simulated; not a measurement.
{"formula": "Cr2(PO4)Br", "space_group": "P2_1/c", "property": "effective masses", "method": {"name": "r²SCAN+U without spin–orbit coupling or phonons, as the bare bands' conductivity masses, averaged over each edge's carriers at 300 K", "program": "The DFT code and BoltzTraP2 26.3.1"}, "notes": ["A carrier's mass is the harmonic mean over directions.", "The distance to the next band is the least at one k-point, among the states within 0.1 eV of the edge.", "The moments are held in their order, which a real crystal may have lost at 300 K. Another order, even of nearly the same energy, can halve or double a heavy mass.", "Values are capped at 50 mₑ. A heavier mass is only rough, and the interpolation's noise can make it far too light.", "These masses can depend strongly on the U, and with the same U two codes differed by a quarter in one of our tests. Real carriers in such a crystal may hop as small polarons, which are left out.", "The remaining notes are on the crystal's structure and ground state.", "In our tests on oxides, the gap in r²SCAN with a U missed measured ones by 0.5 eV on average, and was about as often too wide as too narrow.", "r²SCAN+U can choose the wrong magnetic order, or give one to a crystal that really has none."], "caution": "Some of these results are doubtful; see the notes after them.", "structure": {"cell": {"a": 6.405, "b": 11.63, "c": 6.228, "beta": 90.7}, "sites": [["Cr", "4e", 0.031, 0.103, 0.1529], ["Cr", "4e", 0.3569, 0.6125, 0.9952], ["P", "4e", 0.1435, 0.1284, 0.634], ["O", "4e", 0.0418, 0.6164, 0.0298], ["O", "4e", 0.0853, 0.0612, 0.8396], ["O", "4e", 0.189, 0.2519, 0.6813], ["O", "4e", 0.3346, 0.0665, 0.5311], ["Br", "4e", 0.3742, 0.6658, 0.5018]], "relaxed_in": "r²SCAN+U (U = 1 eV on Cr)", "starting_structure": "a calculated one from the Materials Project"}, "values": {"electron_mass_mₑ": 33, "electron_masses_by_direction_mₑ": {"along b": 20, "along a": 26, "along c": "over 50"}, "electron_density_of_states_mass_mₑ": 13, "effective_density_of_conduction_states_at_300_K_per_cm3": 1.1e+21, "distance_to_the_next_conduction_band_of_its_spin_eV": 0.0, "hole_mass_mₑ": "over 50", "hole_masses_by_direction_mₑ": {"along b": 31, "at 15° from [101]": "over 50", "at 13° from [10−1]": "over 50"}, "hole_density_of_states_mass_mₑ": 16, "effective_density_of_valence_states_at_300_K_per_cm3": 1.6e+21, "distance_to_the_next_valence_band_of_its_spin_eV": 0.0}, "ground_state": {"method": "r²SCAN+U", "program": "dft", "energy_above_hull_meV_per_atom": 12, "magnetic_order": "antiferromagnetic"}, "notes_on_the_results": {"notes": ["Electrons: 20.0 mₑ along b, 26.5 along a and 240 along c, with a harmonic mean of 32.6. Their density-of-states mass, with all bands and valleys, is 12.6 mₑ. At the edge's own wavevector, the next band of its spin lies 0.07 eV higher. Among the states within 0.1 eV of the edge, that vertical distance falls to zero.", "Holes: 31.4 mₑ along b, 54 at 15° from [101] and 120 at 13° from [10−1], with a harmonic mean of 51. Their density-of-states mass, with all bands and valleys, is 16.2 mₑ. At the edge's own wavevector, the next band of its spin lies 0.05 eV lower. Among the states within 0.1 eV of the edge, that vertical distance falls to zero.", "The gap of these bands, 1.95 eV, is well under HSE06's, 3.56, but HSE06 can overstate the gaps of such compounds, so either may be the nearer.", "The magnetic cell is twice as large as the crystal's primitive cell. That folds the bands, so the next band can be the same one, brought from another wavevector."], "on_the_method": {"known_error": "We have no test on magnets or on bands as narrow as its electrons' and holes', whose masses depend strongly on the functional and the U, and whose real carriers often hop as small polarons."}}, "run_times": {"this_property": ["r²SCAN+U single point with band energies, 7 runs (64 atoms, 48 k-points, spin-polarised): from 86 s (bands at 1 k-point) to 10 min (bands at 160 k-points) on 16 vCPUs (AMD EPYC), summing to 50 min.", "BoltzTraP2, band interpolation and Boltzmann transport (64 atoms, 20 bands, 83 irreducible k-points): 5 s on 4 vCPUs (AMD EPYC).", "Together these used 13 vCPU-hours."]}}